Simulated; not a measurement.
{"material": "amorphous SiO₂/largely crystalline HfO₂ with an oxide layer of 50% Ga and 50% V", "family": "dipole layers between amorphous silica and largely crystalline hafnia", "design": {"dopant": "V", "codopant": "Ga", "share": 50}, "added_cations_1e14_per_cm2": {"Ga": 3.63, "V": 3.63}, "method": "Learned potentials made this structure. NEP89 quenched the two films, and PET-MAD relaxed them, and then, with every mass set to 25 u, melted the middle of the stack at 5000 K, held it at 3200 K for 4.5 ps, cooled it to 1400 K in 9 ps and then to 100 K, and relaxed it. r²SCAN at 500 eV (PAW, Γ point, dipole correction) then relaxed it for up to 12 steps, towards 0.12 eV/Å. Atoms tagged 0 stayed where the potentials put them, and those tagged 2 moved as one body. The undoped stacks' and crystalline oxides' values were calculated beforehand in the DFT code, with the same PAW files. A threshold shift is the vacuum step of a blank, which is the same stack with a layer of HfO₂, less this stack's.", "check_against_measurements": "This method missed its check: for six elements, differences between mean shifts were 0.32 V off, where 0.25 was allowed and predicting no change gives 0.44. That supports a large change's direction, and not its size. The other quantities are unchecked. No measured shift was compared for Ga. No measured shift was compared for V.", "limits": "There is no silicon channel, gate metal or fixed charge, and the layer was put at the interface by hand. The potentials have no explicit long-range electrostatics. PET-MAD's energies favour large dipoles more than r²SCAN's do, so it probably exaggerates differences between layers. The slab's free faces can set its gap. The melt's height is fixed by an assumed volume for each oxide, which the added thickness mostly repeats.", "note": "This is one small glass. Its step scatters from glass to glass by 0.6 to 1.2 V, depending on the layer, so only the mean of many is a prediction. A state's shares are as the DFT code divides it among the atoms, and another division would give other shares.", "zero_of_the_shifts": "The blank only adds HfO₂ to HfO₂, which should shift nothing, yet its vacuum step lies 0.26 ± 0.05 V from that of the stack with no layer, for an unknown cause. So the zero of these shifts is unsure by about that much, and those from the blank were mostly more negative than the measured ones. This layer's mean shift is negative from the blank and positive from the stack with no layer, so the calculation doesn't show which way it moves a threshold.", "threshold_shift_of_all_cells_V": {"mean": -0.063, "standard_error": 0.073, "cells": 124, "mean_from_the_stack_with_no_layer": 0.216}, "r2SCAN": {"vacuum_step_hafnia_less_silica_eV": -1.364, "slab_gap_eV": 2.571, "highest_filled_state_shares": {"O": 0.93, "Si": 0.0, "Hf": 0.06, "Ga": 0.0, "V": 0.0}, "lowest_empty_state_shares": {"O": 0.27, "Si": 0.0, "Hf": 0.04, "Ga": 0.01, "V": 0.69}, "threshold_shift_V": -0.064, "largest_force_left_eV_per_angstrom": 0.093, "dopants": {"Ga": {"effective_coordination_number": 3.97, "oxygen_bond_angstrom": 1.852, "share_of_its_oxygens_on_Si": 0.18, "share_of_its_oxygens_on_Hf": 0.59}, "V": {"effective_coordination_number": 3.69, "oxygen_bond_angstrom": 1.707, "share_of_its_oxygens_on_Si": 0.19, "share_of_its_oxygens_on_Hf": 0.38}}, "Si_O_Si_bridges": 43, "oxygens_on_one_Si": 10, "O_O_bonds": 0}, "structure_from_the_learned_potentials": {"cell_angstrom": [10.5, 10.5, 29.0], "elements": "O Si Si Si O O O Si O O O Si Si O Si O Si Si Si O Si O O Si O O O Si Si O O O O O Si O O Si O O Si O O O O Si O O Si O O O O Si O Si O O O Si Si O O Si O O O O O O O O O O O O O O O Hf O O O Hf O O O Hf O O Hf O Hf O O O O Hf O O O Hf O O Hf O O Hf Hf Hf O O O Hf O Hf O O O O O Hf Hf Hf Hf O O O Hf Hf O O Hf O O O Hf Hf Hf O Hf O O O O O O O Ga O O O O O V O O V O Ga O V V Ga O Ga O O", "tags": "001111000001101110010001101001100011101001111100110101001111100011011110122121111112121212212111211222211221211221212212121221111222122211212221111111111111111111111111", "positions_angstrom": [[3.377, 3.662, 5.77], [4.443, 4.417, 6.754], [7.271, 6.71, 8.871], [4.028, 1.992, 11.652], [9.146, 6.676, 11.41], [1.488, 6.984, 11.778], [4.053, 10.207, 8.219], [3.452, 9.07, 7.216], [10.32, 10.194, 5.584], [0.429, 7.787, 6.867], [9.6, 4.135, 7.081], [4.038, 8.8, 12.07], [4.866, 10.372, 9.611], [0.727, 4.237, 5.126], [7.736, 2.515, 16.658], [4.111, 1.069, 10.329], [1.13, 8.421, 12.416], [1.226, 7.245, 8.215], [0.24, 4.218, 8.2], [7.186, 6.927, 18.129], [5.361, 7.169, 6.698], [0.87, 9.965, 8.038], [9.397, 2.346, 5.093], [9.628, 7.822, 10.38], [0.803, 1.203, 9.898], [4.699, 8.564, 6.312], [8.16, 2.111, 10.339], [9.644, 3.925, 5.494], [10.428, 0.563, 8.714], [2.485, 9.318, 12.186], [9.078, 10.419, 9.336], [4.219, 6.012, 6.631], [7.773, 5.666, 7.726], [6.551, 6.678, 5.706], [1.305, 2.331, 10.953], [4.455, 3.432, 10.989], [9.885, 3.946, 9.539], [0.819, 9.331, 6.538], [8.701, 1.383, 16.056], [2.749, 7.837, 8.053], [1.814, 3.294, 5.973], [8.397, 7.838, 9.287], [2.427, 1.926, 12.041], [4.861, 1.448, 12.891], [6.303, 7.777, 15.585], [2.821, 6.074, 11.871], [6.019, 4.172, 6.361], [0.948, 5.666, 8.311], [7.818, 0.529, 10.186], [6.433, 0.232, 9.382], [9.992, 1.498, 7.46], [10.245, 8.949, 11.568], [1.41, 1.772, 5.562], [3.527, 4.101, 9.817], [2.364, 9.515, 6.088], [7.235, 5.285, 6.216], [4.034, 7.146, 12.288], [2.046, 3.442, 10.015], [0.484, 7.794, 9.536], [9.161, 3.284, 10.839], [7.766, 5.807, 11.619], [4.112, 3.984, 8.278], [5.928, 7.349, 8.226], [10.37, 1.303, 5.879], [6.906, 5.929, 10.231], [10.452, 2.805, 11.708], [1.483, 3.366, 7.571], [7.719, 10.313, 11.614], [4.692, 9.098, 10.63], [8.275, 4.279, 11.732], [3.27, 5.613, 10.38], [8.346, 4.826, 5.1], [8.855, 9.013, 19.721], [3.419, 5.299, 22.09], [10.418, 0.048, 22.087], [0.914, 0.151, 16.189], [6.918, 7.826, 21.9], [8.576, 1.397, 20.31], [6.59, 4.572, 19.223], [3.494, 8.103, 19.684], [10.475, 1.205, 18.296], [8.473, 8.485, 13.818], [3.615, 7.086, 15.109], [10.419, 3.825, 23.475], [10.397, 6.234, 18.388], [8.667, 2.531, 23.847], [10.04, 0.552, 13.675], [1.669, 1.162, 22.369], [2.107, 5.0, 16.41], [5.168, 7.784, 23.855], [3.419, 3.824, 23.472], [1.57, 7.991, 16.676], [5.17, 1.161, 22.369], [0.531, 2.597, 15.162], [1.813, 6.668, 20.188], [3.652, 9.324, 17.838], [3.417, 2.572, 21.886], [5.502, 7.085, 14.037], [5.194, 1.72, 20.027], [1.672, 4.971, 23.906], [3.419, 0.046, 22.084], [8.669, 6.417, 22.387], [1.668, 2.531, 23.84], [8.918, 3.845, 19.8], [1.888, 5.433, 18.316], [8.669, 10.228, 23.903], [10.42, 5.301, 22.094], [7.021, 8.22, 19.783], [10.418, 9.081, 23.482], [1.596, 0.189, 18.061], [1.336, 3.677, 19.163], [5.169, 2.53, 23.841], [10.411, 2.576, 21.888], [8.495, 5.349, 18.536], [5.169, 4.97, 23.905], [10.386, 7.806, 19.786], [10.41, 7.828, 21.9], [8.666, 7.785, 23.862], [3.636, 4.474, 19.216], [6.917, 2.574, 21.887], [5.17, 6.785, 20.172], [8.668, 1.164, 22.372], [5.26, 0.259, 18.228], [5.171, 6.413, 22.383], [6.92, 3.823, 23.475], [1.488, 9.09, 19.336], [6.711, 2.928, 15.419], [9.492, 6.264, 14.935], [4.436, 0.528, 14.663], [3.419, 9.079, 23.478], [6.921, 5.299, 22.092], [1.67, 10.226, 23.9], [10.352, 2.405, 19.792], [5.168, 10.226, 23.901], [1.666, 7.785, 23.854], [8.671, 4.972, 23.907], [7.104, 2.72, 19.811], [3.222, 2.621, 19.741], [6.919, 9.079, 23.481], [1.682, 1.347, 20.284], [1.669, 6.414, 22.383], [6.92, 0.046, 22.087], [3.416, 7.824, 21.898], [8.602, 6.576, 20.299], [5.507, 0.297, 16.202], [6.815, 9.485, 18.099], [0.71, 8.32, 13.953], [4.874, 5.028, 14.44], [2.849, 5.356, 14.84], [3.606, 6.798, 18.07], [6.869, 6.306, 12.838], [4.002, 2.482, 15.334], [5.104, 4.486, 17.016], [5.128, 9.378, 19.905], [5.17, 3.714, 15.558], [9.206, 8.491, 16.438], [2.586, 5.04, 13.071], [9.687, 7.838, 14.88], [3.313, 1.357, 18.17], [8.97, 9.918, 12.814], [6.826, 1.9, 17.926], [10.327, 1.189, 15.298], [3.103, 8.299, 16.352], [5.077, 5.527, 18.71], [4.947, 9.151, 13.377], [7.443, 8.327, 16.838], [8.434, 3.878, 17.155], [3.11, 9.675, 15.308]]}, "structure_after_r2SCAN": {"cell_angstrom": [10.5, 10.5, 29.0], "elements": "O Si Si Si O O O Si O O O Si Si O Si O Si Si Si O Si O O Si O O O Si Si O O O O O Si O O Si O O Si O O O O Si O O Si O O O O Si O Si O O O Si Si O O Si O O O O O O O O O O O O O O O Hf O O O Hf O O O Hf O O Hf O Hf O O O O Hf O O O Hf O O Hf O O Hf Hf Hf O O O Hf O Hf O O O O O Hf Hf Hf Hf O O O Hf Hf O O Hf O O O Hf Hf Hf O Hf O O O O O O O Ga O O O O O V O O V O Ga O V V Ga O Ga O O", "tags": "001111000001101110010001101001100011101001111100110101001111100011011110122121111112121212212111211222211221211221212212121221111222122211212221111111111111111111111111", "positions_angstrom": [[3.377, 3.662, 5.77], [4.443, 4.417, 6.754], [7.274, 6.711, 8.868], [4.057, 2.001, 11.625], [9.188, 6.652, 11.381], [1.532, 6.993, 11.742], [4.053, 10.207, 8.219], [3.452, 9.07, 7.216], [10.32, 10.194, 5.584], [0.429, 7.787, 6.867], [9.6, 4.135, 7.081], [4.094, 8.795, 12.007], [4.895, 10.384, 9.585], [0.727, 4.237, 5.126], [7.958, 2.578, 16.471], [4.138, 1.075, 10.308], [1.192, 8.438, 12.364], [1.226, 7.245, 8.215], [0.24, 4.218, 8.2], [7.361, 6.92, 17.981], [5.361, 7.169, 6.698], [0.87, 9.965, 8.038], [9.397, 2.346, 5.093], [9.641, 7.817, 10.366], [0.807, 1.205, 9.895], [4.699, 8.564, 6.312], [8.188, 2.099, 10.345], [9.644, 3.925, 5.494], [10.428, 0.563, 8.714], [2.548, 9.326, 12.116], [9.09, 10.405, 9.336], [4.219, 6.012, 6.631], [7.773, 5.666, 7.726], [6.551, 6.678, 5.706], [1.324, 2.327, 10.951], [4.464, 3.447, 10.973], [9.882, 3.95, 9.535], [0.819, 9.331, 6.538], [8.974, 1.472, 15.902], [2.749, 7.837, 8.053], [1.814, 3.294, 5.973], [8.403, 7.838, 9.283], [2.46, 1.91, 12.02], [4.927, 1.468, 12.838], [6.335, 7.82, 15.519], [2.862, 6.082, 11.807], [6.019, 4.172, 6.361], [0.948, 5.666, 8.311], [7.834, 0.526, 10.179], [6.458, 0.252, 9.358], [9.992, 1.498, 7.46], [10.283, 8.937, 11.542], [1.41, 1.772, 5.562], [3.529, 4.103, 9.804], [2.364, 9.515, 6.088], [7.235, 5.285, 6.216], [4.085, 7.144, 12.22], [2.048, 3.451, 10.016], [0.494, 7.803, 9.526], [9.183, 3.277, 10.84], [7.807, 5.792, 11.6], [4.112, 3.984, 8.278], [5.928, 7.349, 8.226], [10.37, 1.303, 5.879], [6.928, 5.922, 10.228], [10.476, 2.809, 11.703], [1.483, 3.366, 7.571], [7.742, 10.296, 11.604], [4.754, 9.092, 10.576], [8.291, 4.262, 11.739], [3.287, 5.632, 10.311], [8.346, 4.826, 5.1], [9.101, 9.026, 19.582], [3.685, 5.326, 21.934], [10.684, 0.075, 21.931], [1.223, 0.312, 15.983], [7.183, 7.854, 21.743], [8.849, 1.414, 20.156], [6.86, 4.588, 19.115], [3.744, 8.142, 19.563], [10.758, 1.204, 18.135], [8.556, 8.493, 13.778], [3.667, 7.047, 15.004], [10.685, 3.852, 23.319], [10.648, 6.238, 18.256], [8.933, 2.558, 23.691], [10.198, 0.543, 13.524], [1.934, 1.189, 22.213], [2.288, 4.957, 16.329], [5.433, 7.811, 23.699], [3.685, 3.851, 23.316], [1.748, 8.064, 16.684], [5.436, 1.188, 22.213], [0.735, 2.686, 14.83], [2.073, 6.69, 20.044], [3.887, 9.349, 17.771], [3.683, 2.6, 21.73], [5.549, 7.09, 13.974], [5.46, 1.734, 19.869], [1.938, 4.999, 23.75], [3.684, 0.073, 21.928], [8.934, 6.444, 22.23], [1.933, 2.558, 23.684], [9.202, 3.835, 19.554], [2.132, 5.441, 18.219], [8.934, 10.255, 23.747], [10.685, 5.328, 21.938], [7.273, 8.234, 19.647], [10.683, 9.108, 23.326], [1.877, 0.195, 17.886], [1.617, 3.685, 19.047], [5.434, 2.557, 23.685], [10.677, 2.604, 21.732], [8.742, 5.377, 18.362], [5.435, 4.998, 23.749], [10.638, 7.834, 19.63], [10.675, 7.855, 21.744], [8.932, 7.812, 23.705], [3.913, 4.513, 19.075], [7.183, 2.602, 21.731], [5.416, 6.802, 20.012], [8.934, 1.191, 22.216], [5.499, 0.278, 18.123], [5.436, 6.44, 22.227], [7.186, 3.85, 23.318], [1.728, 9.126, 19.234], [6.91, 2.934, 15.231], [9.604, 6.269, 14.856], [4.602, 0.501, 14.606], [3.684, 9.107, 23.322], [7.186, 5.327, 21.935], [1.935, 10.254, 23.744], [10.626, 2.392, 19.634], [5.433, 10.253, 23.745], [1.932, 7.812, 23.697], [8.936, 5.0, 23.751], [7.378, 2.732, 19.651], [3.485, 2.651, 19.587], [7.184, 9.106, 23.325], [1.961, 1.358, 20.129], [1.934, 6.441, 22.227], [7.185, 0.073, 21.931], [3.682, 7.851, 21.742], [8.848, 6.59, 20.137], [5.745, 0.302, 16.085], [7.042, 9.505, 17.98], [0.815, 8.346, 13.914], [4.948, 5.004, 14.327], [2.956, 5.293, 14.731], [3.837, 6.846, 17.901], [6.938, 6.318, 12.824], [4.195, 2.471, 15.307], [5.383, 4.502, 16.88], [5.381, 9.402, 19.813], [5.365, 3.704, 15.431], [9.353, 8.492, 16.371], [2.64, 5.014, 12.974], [9.8, 7.844, 14.809], [3.571, 1.389, 18.014], [9.035, 9.928, 12.771], [7.088, 1.949, 17.756], [10.57, 1.274, 15.092], [3.301, 8.232, 16.328], [5.368, 5.55, 18.554], [5.022, 9.148, 13.297], [7.569, 8.332, 16.696], [8.622, 3.972, 16.927], [3.344, 9.629, 15.305]]}, "run_times": ["melt and quench of 2 cells with the learned potential PET-MAD, 64 runs (168 atoms): 2,579 to 6,578 s each on 4 vCPUs (AMD EPYC, Intel Xeon).", "r²SCAN relaxation, 128 runs (168 atoms): 126 to 1,663 s each on 16 vCPUs (AMD EPYC, Intel Xeon).", "HSE06 single point, 4 runs (168 atoms): 616 to 1,709 s each on 16 vCPUs (AMD EPYC, Intel Xeon)."]}